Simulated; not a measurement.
{"formula": "LiTlUBr6", "space_group": "P-31c", "property": "refractive index and optical absorption", "method": {"name": "r²SCAN+U by independent particles, moved to HSE06's gap, without excitons, local fields, phonons or spin–orbit coupling", "program": "dft", "known_error": "We have no test on magnets, and in our tests on 54 other crystals with direct gaps over 1.2 eV, it missed the refractive index measured below the gap by 3% on average."}, "notes": ["In a magnet one shift for all transitions is crude, and those within an ion's own shell, which colour many such crystals, are missing. With Tl and uranium, spin–orbit coupling could lower the edge by anything from almost nothing to about 1.2 eV, and no value from this spectrum is corrected for that. If p, d or f levels of Tl and uranium form a band edge, spin–orbit coupling mixes them, which can brighten a weak or forbidden transition, though not one that parity forbids. r²SCAN+U misplaces the f levels of uranium, so the transitions from or to them are unreliable.", "Spin–orbit coupling, which is left out, splits a partly filled f shell, and may change the gap and this spectrum markedly.", "The onsets share the error of HSE06's gap. We have no test on such magnets, and in our tests on four magnetic dioxides of actinides HSE06 missed the measured gap by 0.3 eV on average.", "The remaining notes are on the crystal's structure and ground state.", "The ground state's moments on uranium are the spins alone, without the orbital moments that spin–orbit coupling brings. The real moments on uranium, and their order, may be quite different, or they may vanish.", "In our tests on UO₂, CeO₂ and CeF₃, the gap in r²SCAN+U was about 1 to 3 eV too narrow (against the measured gaps in Chen and Kaltsoyannis, J. Phys. Chem. C 126, 11426, 2022; Lukens et al., Chemical Science, 2023; and Itoh et al., Journal of Luminescence, 2009).", "With spin–orbit coupling a gap in r²SCAN+U is usually too narrow, so it needn't be nearer the real one than the gap without.", "r²SCAN+U can choose the wrong magnetic order, or give one to a crystal that really has none."], "caution": "The crystal's structure or ground state is in some doubt; see the notes after the results.", "structure": {"cell": {"a": 7.151, "c": 14.525}, "sites": [["Li", "2c", "1/3", "2/3", 0.25], ["Tl", "2b", 0, 0, 0], ["U", "2d", "2/3", "1/3", 0.25], ["Br", "12i", -0.002, 0.3668, 0.6388]], "relaxed_in": "r²SCAN+U (U = 1 eV on uranium)", "starting_structure": "a calculated one from the Alexandria database"}, "values": {"refractive_index_at_long_wavelengths": 1.86, "electronic_permittivity": 3.46, "refractive_index_at_589_nm": 1.92, "refractive_index_at_589_nm_by_polarisation": {"across c": 1.91, "along c": 1.92}, "birefringence_at_long_wavelengths": 0.002, "birefringence_at_589_nm": 0.002, "abbe_number": 19, "onset_of_direct_absorption_at_1_per_μm_eV": 2.96, "onset_above_band_gap_eV": 0.19, "onset_of_direct_absorption_at_10_per_μm_eV": 4.55, "direct_absorption_at_589_nm_per_μm": 0, "efficiency_of_an_ideal_solar_cell_0.5_μm_thick_by_direct_absorption_percent": 3.3}, "ground_state": {"method": "r²SCAN+U", "program": "dft", "energy_above_hull_meV_per_atom": 16, "magnetic_order": "ferromagnetic", "kind_of_order_is_decided_in_this_method": false}, "notes_on_the_results": {"notes": ["Every transition is moved up by 1.22 eV, which makes the least direct gap 2.89 eV, as in HSE06. The band gap in HSE06 is 2.77 eV, and without phonons nothing is absorbed between the two.", "The transition across r²SCAN+U's least direct gap, at Γ, is weak: its Kane energy 2|p|²/m is 0.05 eV, as a mean over polarisations (0.08 across c and 0.00 along c). That is summed over the 4 transitions within about 0.03 eV of the lowest. The first transition at that point whose mean Kane energy is 1 eV or more lies 2.41 eV higher.", "The polarisations' onsets lie close together: their spread, from where one reaches 1 per μm to where all do, is 0.02 eV.", "Up to 10 eV, the mean ε₂, smoothed by 0.1 eV, has peaks of 0.23 at 3.0 eV, 2.3 at 5.4 eV and 5.4 at 7.0 eV.", "Sunlight (AM1.5G) offers 3.3 mA/cm² above the band gap of 2.77 eV, of which a film 500 nm thick on a mirror, with no reflection at its front, absorbs 1.5 by direct transitions. With only the radiative loss of a perfect absorber with that gap, a film's efficiency would be 3.3%.", "The remaining notes are on the crystal's structure and ground state.", "The magnetic order is undecided, since the lowest states are too close to rank with confidence. The spins lie 7.2 Å or more apart and hardly couple, so they would be paramagnetic at all but the lowest temperatures.", "The gap depends on the order: in r²SCAN+U and on the same k-points, another state, with opposed spins and no net moment, has a gap that is 0.10 eV wider."]}, "run_times": {"this_property": ["HSE06 single point with band energies (18 atoms, 12 k-points, bands at 2 k-points, spin-polarised): 4.0 min on 16 vCPUs (Intel Xeon).", "HSE06 single point with band energies (18 atoms, 12 k-points, bands at 2 k-points, spin-polarised): 2.3 min on 32 vCPUs (AMD EPYC).", "PBEsol+U single point, 2 runs (18 atoms, 4 k-points, spin-polarised): 13 to 14 s each on 4 vCPUs (Intel Xeon).", "PBEsol+U search for the lowest filling of the orbitals (18 atoms, 4 k-points, spin-polarised, light settings): 45 s on 4 vCPUs (Intel Xeon).", "r²SCAN+U single point with independent-particle optics, 2 runs (18 atoms, 75 k-points, spin-polarised): 42 s (1 k-point for the optics, 61 empty bands) and 7.2 min (133 empty bands, k·p interpolation between the k-points) on 16 vCPUs (Intel Xeon).", "Together these used 4.5 vCPU-hours."]}}